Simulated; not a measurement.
{"formula": "CoInTiS3", "space_group": "P2_1/m", "property": "relaxed structure and formation energy", "method": {"name": "r²SCAN", "program": "dft", "known_error": "On layered and molecular crystals in our tests, it missed measured formation enthalpies by 0.09 eV per atom on average, and without dispersion forces made volumes 4% too large. Its competing phases and elements may have used any of our builds. Put on one zero, their energies agreed within 0.13 meV per atom in nine of ten, but about one magnetic run in fifty ended in another state."}, "notes": ["A learned potential took the relaxation's first steps, and DFT finished it. No distortion of lower symmetry was looked for, except any that an order of spins or orbitals brings, so the crystal may be unstable against one.", "The hull is built from a list of measured and predicted phases of these elements, in the same method. Most of those were relaxed by a learned potential and then loosely by DFT, which in a few left the potential's cell as it was.", "In our tests the cohesive energies of 22 transition metals missed by 0.4 eV per atom on average, and a compound carries its elements' errors in proportion.", "A label such as S1 counts that element's sites, in the structure's order.", "Our list of phases has no other structure of this formula, so none was compared.", "A non-collinear magnetic order, of which none was calculated, may be lower.", "r²SCAN's large moments can open a gap in a chalcogenide or pnictide of Fe, Co or Ni that is really a metal, as FeSe is, though a real gap may also be over twice as wide.", "r²SCAN can choose the wrong magnetic order, or give one to a crystal that really has none.", "r²SCAN puts the magnetic metals Cr, Fe and Co too low in energy beside many of their compounds, so this crystal's energy above the hull may be too high."], "caution": "Some of these results are doubtful; see the notes after them.", "structure": {"cell": {"a": 7.755, "b": 3.497, "c": 10.031, "beta": 115.28}, "sites": [["Co", "2e", 0.0627, 0.25, 0.1158], ["In", "2e", 0.3269, 0.25, 0.7814], ["Ti", "2e", 0.7115, 0.25, 0.6643], ["S", "2e", 0.0783, 0.25, 0.3425], ["S", "2e", 0.5457, 0.25, 0.3847], ["S", "2e", 0.7686, 0.25, 0.9173]], "relaxed_in": "r²SCAN", "before_relaxation": {"source": "a calculated one from the Alexandria database", "space_group": "P2_1/m", "cell": {"a": 8.318, "b": 3.485, "c": 9.006, "beta": 113.38}, "sites": [["Co", "2e", 0.0851, 0.25, 0.106], ["In", "2e", 0.2342, 0.25, 0.7332], ["Ti", "2e", 0.6926, 0.25, 0.6626], ["S", "2e", 0.1155, 0.25, 0.3645], ["S", "2e", 0.5306, 0.25, 0.3583], ["S", "2e", 0.7947, 0.25, 0.958]]}}, "values": {"formation_energy_eV_per_atom": -0.945, "energy_above_hull_meV_per_atom": 73, "cohesive_energy_eV_per_atom": 4.39, "band_gap_eV": 0.55, "gap_is_direct": false, "least_direct_gap_eV": 0.61, "density_g_per_cm3": 4.29, "volume_Å3_per_atom": 20.5, "magnetic_order": "antiferromagnetic", "kind_of_order_is_decided_in_this_method": true, "net_moment_μB_per_formula_unit": 0.0, "dimensions_of_bonding": 2, "is_polar": false, "nearest_neighbours_Å": {"Co–S": 2.23, "Ti–S": 2.38, "In–S": 2.87}, "neighbours": {"Co": "4 S (1 at 2.23, 2 at 2.29 and 1 at 2.30 Å), 2 Co at 2.73 Å and 2 Ti at 2.77 Å [CoS₄ tetrahedron, angles 100 to 119°]", "In": "5 S (2 at 2.87, 1 at 3.10 and 2 at 3.34 Å) and 2 In at 3.50 Å [2 more S at 3.83 Å]", "Ti": "6 S (1 at 2.38, 2 at 2.41 and 3 at 2.54 Å), 2 Co at 2.77 Å and 2 Ti at 3.50 Å [TiS₆ octahedron, angles 78 to 102°]", "S1": "1 Co at 2.23 Å, 2 Ti at 2.41 Å and 2 In at 3.34 Å", "S2": "3 Ti at 2.54 Å and 2 In at 2.87 Å", "S3": "3 Co (2 at 2.29 and 1 at 2.30 Å), 1 Ti at 2.38 Å and 1 In at 3.10 Å"}, "shortest_distances_of_other_pairs_Å": {"In–Ti": 3.64, "Co–In": 3.99}, "lowest_mixture_of_other_formulas": [{"formula": "CoTi2S4", "space_group": "C2/m", "share_of_atoms": 0.583, "formation_energy_eV_per_atom": -1.343, "structure_is_from": "the Materials Project"}, {"formula": "InS", "space_group": "P6_3/mmc", "share_of_atoms": 0.333, "formation_energy_eV_per_atom": -0.707, "structure_is_by_analogy": true}, {"formula": "Co", "share_of_atoms": 0.083}], "energy_above_that_mixture_meV_per_atom": 73}, "notes_on_the_results": {"notes": ["The crystal's relaxation moved far from the starting structure.", "Through its 4 S, Co shares edges with 2 Co and 2 Ti, and corners with 2 Co (Co–S–Co 100°), 5 In and 1 Ti. Through its 5 S, In shares a face with 1 Ti, edges with 2 In and 1 Ti, and corners with 5 Co and 6 Ti. Through its 6 S, Ti shares a face with 1 In, edges with 2 Co, 1 In and 4 Ti, and corners with 1 Co and 6 In.", "The strongest bonds, judged by their lengths, form layers, and the shortest contact between those is In–S at 3.34 Å.", "The formation energy is relative to ferromagnetic fcc Co (lower in r²SCAN than its usual form), tetragonal In, ω-Ti (lower in r²SCAN than its usual form) and orthorhombic S₈.", "The InS in the mixture lies 5 meV per atom below a measured form, which is in space group Pnnm (COD 1540925).", "The band gap is indirect, from a point near k = (0.49, 0.05, −0.46) to a point near k = (0.27, 0, 0.1). The least direct gap lies at a point near k = (0.33, 0, −0.03). Here k is in the reciprocal axes of the conventional cell."]}, "run_times": {"relaxation_and_ground_state": ["The learned potential PET-OMat, first guess at the structure, which DFT may not use (12 atoms): 17 s on 4 vCPUs (AMD EPYC).", "r²SCAN single point, 2 runs (12 atoms): 18 s (40 k-points, spin-polarised) and 18 s (192 k-points, light settings) on 4 vCPUs (AMD EPYC).", "r²SCAN single point, 32 runs (spin-polarised, light settings): from 10 s (12 atoms, 200 k-points) to 83 s (48 atoms, 60 k-points) on 16 vCPUs (AMD EPYC), summing to 11 min.", "r²SCAN relaxation, 15 runs (spin-polarised): from 15 s (12 atoms, 72 k-points, 3 steps) to 1.9 min (12 atoms, 168 k-points, 10 steps) on 16 vCPUs, summing to 10 min.", "r²SCAN single point, 3 runs (12 atoms, spin-polarised, light settings): from 28 s to 30 s (both of those: 180 k-points) on 16 vCPUs (AMD EPYC), summing to 87 s.", "r²SCAN single point with band energies, 3 runs (12 atoms, 192 k-points, spin-polarised): from 22 s (bands at 11 k-points) to 49 s (bands at 165 k-points) on 16 vCPUs (AMD EPYC), summing to 97 s.", "Together these used 6.6 vCPU-hours."]}}